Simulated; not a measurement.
{"formula": "SrMg4In15", "space_group": "P4/mmm", "property": "orbital make-up of the electronic states", "method": {"name": "r²SCAN, with Löwdin's projections of the states", "program": "our DFT code", "known_error": "In our tests on 61 crystals, our DFT code and VASP agreed within 0.05 eV on a centre and 1 point on a share nine times in ten, but another choice of orbitals often changes a share by 10 to 60% of itself, and typically moves a centre by 0.1 eV, or by 0.3 for an early metal's d and 0.7 for a metal's p."}, "notes": ["Our DFT code projects the states on free atoms' orbitals, made orthogonal by Löwdin's method, and our own script averages over energy, so counts and shares are approximate.", "A shell's centre is the mean energy of the middle 80% of its filled states, over all its element's atoms, and its marks are the means around their 10% and 90% points. Its count includes its share of the bonds, so a formally empty shell has one too.", "Energies are from the Fermi level, and states are counted down to −17 eV. A shell may have gaps between its marks, so its centre is a mean and needn't be a level. Weight in a distant band can pull a mark far out, and the centre too.", "Densities of states are of both spins, and are converged to about 5%, except beside narrow peaks and in dips. Those at the Fermi level are averaged over about 0.1 eV, so beside a steep edge they take in its tail.", "The rest of the states lies in shells that aren't named, such as most elements' outer s, or in no orbital, as between the atoms. Most metals' empty p shells aren't projected on, so their neighbours' counts and shares take in part of that weight.", "The empty d shell of Sr is projected on for the shares, and not for the counts.", "The d shell of Sr is wide enough to take in part of the neighbours' states, so its weight at the Fermi level can be too high.", "These states are calculated without spin–orbit coupling, which would split In 5p."], "values": {"filled_shells": {"In 5s": {"electrons_per_atom": 1.3, "centre_eV": -4.96, "lower_mark_eV": -8.5, "upper_mark_eV": -1.2}, "In 5p": {"electrons_per_atom": 2.1, "centre_eV": -3.26, "lower_mark_eV": -7.4, "upper_mark_eV": -0.6}}, "states_at_the_fermi_level_per_eV_per_atom": 0.39, "mean_states_per_eV_per_atom_in_ranges_from_the_fermi_level": {"−1.5 to 0 eV": 0.41, "−0.3 to 0 eV": 0.37, "0 to 0.3 eV": 0.44, "0 to 1.5 eV": 0.45}, "shares_at_the_fermi_level_percent": {"In 5p": 62, "In 5s": 20, "Sr 4d": 6, "the rest": 12}, "states_at_the_fermi_level_per_eV_per_atom_of_its_element": {"Sr 4d": 0.45, "In 5s": 0.11, "In 5p": 0.33}}, "structure": {"cell": {"a": 4.664, "c": 23.01}, "sites": [["Sr", "1a", 0, 0, 0], ["Mg", "2g", 0, 0, 0.2053], ["Mg", "2g", 0, 0, 0.4018], ["In", "1c", 0.5, 0.5, 0], ["In", "2e", 0, 0.5, 0.5], ["In", "2h", 0.5, 0.5, 0.2073], ["In", "2h", 0.5, 0.5, 0.4026], ["In", "4i", 0, 0.5, 0.1103], ["In", "4i", 0, 0.5, 0.3042]], "relaxed_in": "r²SCAN", "starting_structure": "a calculated one from the Alexandria database"}, "ground_state": {"method": "r²SCAN", "program": "our DFT code", "energy_above_hull_meV_per_atom": 40, "magnetic_order": "none"}, "notes_on_the_results": {"notes": ["Within 1.5 eV of the Fermi level the density of states, per eV and atom and averaged over about 0.1 eV, is highest (0.49) at +0.95 eV. Within 1.5 eV of the Fermi level it is lowest (0.36) at −0.05 eV."]}, "run_times": {"this_property": ["Our DFT code, r²SCAN single point with density of states, 2 runs (20 atoms, 192 k-points, 588-point k-mesh for the density of states): 33 to 46 s each on 16 vCPUs (AMD EPYC).", "Of these, the runs added for the analysis of the shells (methods run: r²SCAN) used 12 vCPU-minutes.", "Of these, the runs added for the analysis of the Fermi level (methods run: r²SCAN) used 8.8 vCPU-minutes.", "A calculation may also rest on runs that weren't added for it."]}}